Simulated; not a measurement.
{"formula": "Mg3HfZr2N6", "space_group": "C2/m", "property": "band gap", "method": {"name": "HSE06, without phonons or spin–orbit coupling, but for the values that name the coupling", "program": "dft", "known_error": "In our tests on 150 semiconductors to which it gave 1 to 4 eV, HSE06 missed the measured gap by 0.3 eV on average, and was up to about 1 eV too narrow in ionic ones."}, "notes": ["HSE06's band edges were sought on its k-mesh, at points where the ground state's bands lie at or near their edges, and where its own levels pointed to a narrower gap. So a place that symmetry doesn't fix is usually taken from those bands, and is only rough.", "The change that spin–orbit coupling makes to the gap is from HSE06 made self-consistent with it.", "Coordinates of k are in the reciprocal axes of the conventional cell."], "values": {"band_gap_eV": 2.07, "gap_type": "indirect", "valence_top_at": "Γ", "conduction_bottom_at": "zone-boundary point k = (1, 0, 0)", "least_direct_gap_eV": 2.41, "least_direct_gap_at": "near k = (0.56, 0, 0.07)", "band_gap_with_spin_orbit_eV": 2.04, "least_direct_gap_with_spin_orbit_eV": 2.4}, "structure": {"cell": {"a": 13.804, "b": 3.203, "c": 6.319, "beta": 102.13}, "sites": [["Mg", "2a", 0, 0, 0], ["Mg", "4i", 0.3338, 0, 0.6666], ["Hf", "2c", 0, 0, 0.5], ["Zr", "4i", 0.3335, 0, 0.1674], ["N", "4i", 0.1631, 0, 0.5884], ["N", "4i", 0.1691, 0, 0.0769], ["N", "4i", 0.4979, 0, 0.2587]], "relaxed_in": "r²SCAN", "starting_structure": "a calculated one from the Alexandria database"}, "ground_state": {"method": "r²SCAN", "program": "dft", "energy_above_hull_meV_per_atom": 13, "band_gap_eV": 1.48, "band_gap_with_spin_orbit_eV": 1.45, "magnetic_order": "none"}, "run_times": {"this_property": ["HSE06 single point with band energies, 2 runs (12 atoms): 11 s (30 k-points, bands at 1 k-point) and 30 s (120 k-points, bands at 6 k-points) on 16 vCPUs (AMD EPYC).", "HSE06+SOC single point with band energies (12 atoms, 30 k-points, bands at 1 k-point): 53 s on 16 vCPUs (AMD EPYC).", "Together these used 25 vCPU-minutes."]}}